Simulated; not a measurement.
{"formula": "MgCdTe2", "space_group": "P3m1", "property": "point defect", "of": {"defect": "Ni on Mg's site"}, "method": {"name": "HSE06 supercell at one k-point, with the atoms held where r²SCAN+rVV10 left them after a search in PBEsol, and corrected for its size", "program": "VASP 6.6.1, with our DFT code for the band gap and the permittivities, and pydefect 0.10.1 for the correction", "known_error": "Twelve levels of V to Ni in five semiconductors, none an oxide or halide, lay 0.2 eV too near the valence band on average and up to 0.75."}, "notes": ["Charges from +4 to −2 were calculated, in a supercell of 48 atoms whose images lie 11.8 Å apart. There, at one mean-value k-point, away from Γ, VASP relaxed 33 defect structures with PBEsol, and then, with r²SCAN+rVV10, the best at each charge that the defect held. A relaxation stops, often at its first step in the second functional, once it is predicted to gain under 4 meV more in the first or 8 meV in the second, and that gain is counted. One that runs out of steps may have up to 50 meV left. The size correction (after Kumagai and Oba) uses a static permittivity of 8.5 to 8.7 by axis.", "Where Ni has a partly filled d or f shell, its levels are less sure, since its structures and spins come from semilocal functionals, and a hybrid too can misplace such a shell.", "An electron that might trap itself beside it wasn't sought. Only the nearest neighbours are listed, so longer bonds may be left out.", "The remaining notes are on the crystal's structure and ground state.", "The gap in r²SCAN+rVV10 is typically 20 to 30% too narrow, by our tests.", "With spin–orbit coupling a gap in r²SCAN+rVV10 is usually too narrow, so it needn't be nearer the real one than the gap without."], "caution": "Some of these results are doubtful; see the notes after them.", "structure": {"cell": {"a": 4.584, "c": 7.483}, "sites": [["Mg", "1a", 0, 0, 0], ["Cd", "1b", "1/3", "2/3", 0.4951], ["Te", "1a", 0, 0, 0.6266], ["Te", "1b", "1/3", "2/3", 0.1175]], "relaxed_in": "r²SCAN+rVV10", "starting_structure": "a calculated one from the Alexandria database"}, "values": {"host_band_gap_eV": 2.22, "stable_charges": [0, -1], "transition_levels": [{"charges": "0/-1", "above_valence_band_eV": 1.38, "below_conduction_band_eV": 0.85}]}, "ground_state": {"method": "r²SCAN+rVV10", "program": "our DFT code", "energy_above_hull_meV_per_atom": 4, "magnetic_order": "none"}, "notes_on_the_results": {"notes": ["VASP then ran HSE06 on four of the defect's structures and on the perfect cell, with the atoms held. Those are the states that were stable in r²SCAN or might become so, with any other spin that lay lowest in PBEsol but that neither of the two could hold, and the hybrid hasn't tested any other charge. The valence-band top is the perfect cell's highest level, moved by r²SCAN's step from its k-point to the true top, and the gap of 2.2 eV is HSE06's by our DFT code. These values leave out spin–orbit coupling, which narrows the ground state's gap by 0.25 eV.", "As the Fermi level rises through the gap, the defect's charge goes from 0 to −1. (0/−1) lies 1.38 eV above the valence-band top and 0.85 eV below the conduction-band bottom. No positive state was found to be stable in the gap (though the crossing (+1/0) lies only 0.29 eV inside the valence band).", "Counting from the valence-band top, the study from r²SCAN+rVV10's energies, in the same gap, has (+1/0) at 0.12 eV; (0/−1) at 1.48 eV.", "At a charge of 0, with two unpaired electrons and 87% of the atoms' spin on one Ni, it has 4 Te at 2.61 Å, where Mg had 4 Te at 2.79 Å. At a charge of −1, with one unpaired electron and 98% of the atoms' spin on one Ni, it has 4 Te at 2.57 to 2.61 Å, where Mg had 4 Te at 2.79 Å.", "In HSE06 some of the charge is in a band at a charge of +4, so that state is left out.", "Another form of this crystal is 1 meV per atom lower, so this one may be unstable to a distortion that this supercell can't hold."]}, "run_times": {"this_property": ["Our DFT code, r²SCAN single point, 2 runs (4 atoms): 5 s (75 k-points) and 7 s (320 k-points) on 4 vCPUs (AMD EPYC).", "Our DFT code, r²SCAN single point with band energies, 3 runs (4 atoms): from 5 s (75 k-points, bands at 7 k-points) to 9 s (75 k-points, bands at 68 k-points) on 4 vCPUs (AMD EPYC), summing to 22 s.", "Our DFT code, HSE06 single point with band energies (4 atoms, 75 k-points, bands at 1 k-point): 17 s on 16 vCPUs (AMD EPYC).", "Our DFT code, r²SCAN DFPT Γ-point phonons, permittivity and Born charges with their ground state (4 atoms, 144 k-points, further k-points of its own for the field's response): 69 s on 4 vCPUs (AMD EPYC).", "pydefect, finite-size charge corrections, 39 runs: 2 to 4 s each on 4 vCPUs, summing to 95 s.", "Its runs, timed or not, include those on the perfect crystal, and the semilocal search for the defect's structures."]}}